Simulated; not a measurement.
{"formula": "Sn3Ir2Se3", "space_group": "R-3", "property": "orbital make-up of the electronic states", "method": {"name": "r²SCAN, with Löwdin's projections of the states", "program": "our DFT code", "known_error": "In our tests on 61 crystals, our DFT code and VASP agreed within 0.05 eV on a centre and 1 point on a share nine times in ten, but another choice of orbitals often changes a share by 10 to 60% of itself, and typically moves a centre by 0.1 eV, or by 0.3 for an early metal's d and 0.7 for a metal's p."}, "notes": ["Our DFT code projects the states on free atoms' orbitals, made orthogonal by Löwdin's method, and our own script averages over energy, so counts and shares are approximate.", "A shell's centre is the mean energy of the middle 80% of its filled states, over all its element's atoms, and its marks are the means around their 10% and 90% points. Its count includes its share of the bonds, so a formally empty shell has one too.", "Energies are from the valence-band top, and states are counted down to −12 eV, or −17 for Sn 5s, Sn 5p and Se 4p. A shell may have gaps between its marks, so its centre is a mean and needn't be a level. Weight in a distant band can pull a mark far out, and the centre too.", "The shares of the highest filled and the lowest empty state are means over any states that are degenerate with them. Those within 0.3 eV can differ, since a flatter band nearby can outweigh that state.", "The rest of the states lies in shells that aren't named, such as most elements' outer s, or in no orbital, as between the atoms. Most metals' empty p shells aren't projected on, so their neighbours' counts and shares take in part of that weight.", "These states are calculated without spin–orbit coupling, which would split Ir 5d, Se 4p and Sn 5p."], "values": {"filled_shells": {"Sn 5s": {"electrons_per_atom": 1.5, "centre_eV": -7.43, "lower_mark_eV": -9.6, "upper_mark_eV": -3.3}, "Sn 5p": {"electrons_per_atom": 2.2, "centre_eV": -3.67, "lower_mark_eV": null, "upper_mark_eV": -1.2}, "Ir 5d": {"electrons_per_atom": 8.0, "centre_eV": -2.9, "lower_mark_eV": -5.3, "upper_mark_eV": -1.4}, "Se 4p": {"electrons_per_atom": 4.4, "centre_eV": -3.92, "lower_mark_eV": -6.7, "upper_mark_eV": -1.4}}, "shares_within_0.3_eV_of_the_valence_band_top_percent": {"Se 4p": 46, "Sn 5p": 27, "Ir 5d": 17, "Sn 5s": 2, "the rest": 8}, "shares_within_0.3_eV_of_the_conduction_band_bottom_percent": {"Ir 5d": 32, "Sn 5p": 29, "Se 4p": 12, "Sn 5s": 12, "the rest": 15}, "shares_of_the_highest_filled_state_percent": {"Se 4p": 52, "Sn 5p": 26, "Ir 5d": 15, "the rest": 7}, "shares_of_the_lowest_empty_state_percent": {"Ir 5d": 42, "Sn 5s": 22, "Sn 5p": 13, "Se 4p": 4, "the rest": 19}}, "structure": {"cell": {"a": 12.75, "c": 15.641}, "sites": [["Sn", "18f", 0.0103, 0.1716, 0.3395], ["Sn", "18f", 0.0608, 0.6049, 0.6068], ["Ir", "6c", 0, 0, 0.2463], ["Ir", "18f", 0.0004, 0.5002, 0.7549], ["Se", "18f", 0.0173, 0.1813, 0.8344], ["Se", "18f", 0.0523, 0.601, 0.1005]], "relaxed_in": "r²SCAN", "starting_structure": "a calculated one from the Materials Project"}, "ground_state": {"method": "r²SCAN", "program": "our DFT code", "energy_above_hull_meV_per_atom": 0, "magnetic_order": "none"}, "notes_on_the_results": {"notes": ["Part of Sn 5p lies far down, among the s bands, which pull its lower mark down to −9.7 eV, so that isn't given as a value.", "The remaining notes are on the crystal's structure and ground state.", "At its size, the gap in r²SCAN is typically 20 to 40% too narrow, by our tests, and can be under half the real one."]}, "run_times": {"this_property": ["Our DFT code, r²SCAN single point with density of states (32 atoms, 4×4×4 k-mesh, 6×6×6 k-mesh for the density of states): 2.2 min on 16 vCPUs (AMD EPYC)."]}}